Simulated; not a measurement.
{"material": "amorphous Al₀.₉Sc₀.₁O₁.₅ on Ge", "family": "amorphous insulators on silicon, germanium and other cubic channels", "design": {"channel": "Ge", "host": "Al", "guest": "Sc", "share": 0.1, "nitrogen": 0}, "what": "one periodic stack of amorphous Al₀.₉Sc₀.₁O₁.₅ and Ge(001), with two interfaces", "formula": "Al54Sc6Ge88O106", "method": "A stack is periodic, with two abrupt interfaces on Ge(001), and has no native oxide, interlayer, hydrogen or fixed charge. The insulator has just enough extra anions to take the electrons of the faces' cut bonds. The insulator was melted and quenched between the faces by the learned potential PET-MAD, with every mass set to 25 u, under restraints that keep the channel whole, its back bonds free of anions, the anions apart and the film unpolarised. Then r²SCAN relaxed it for up to about eight steps at one k-point, with the channel's inner planes held, and lined up the two sides by the potentials at their atoms. The insulator's edges are medians over 6 cells of the glass alone, which PET-MAD quenched and r²SCAN relaxed. They are from PBE0 with 1/ε∞ of exact exchange, in one snapshot of PET-MAD's zero-point and 300 K vibrations. The channel's edges are HSE06's at r²SCAN's lattice, with the valence edge raised as spin–orbit coupling raises r²SCAN's. The code is our DFT code, but for the channel's lattice and spin–orbit shift and the glass's ε∞, which are VASP's.", "check_against_measurements": {"summary": "This method failed its check, against internal photoemission from one group on 12 channels and photoemission from seven groups on silicon. Between channels, a change in the insulator's conduction edge over the channel's valence edge was 0.68 eV off (root mean square), where 0.5 was allowed and predicting no change gives 0.70. A change of insulator was 0.69 eV off for electrons, against 0.64, and 0.87 for holes, against 0.92. Without silica, both were about twice as far off as predicting no change. Against internal photoemission, the conduction edges of insulators other than silica lay 0.5 eV too low on silicon, on average, and 0.5 eV too high on germanium. Barriers for holes were 0.7 eV too high on average, and Al₂O₃'s and HfO₂'s on silicon 0.9 to 2.3 eV too high. Nine of the alloy channels weren't compared, SiGe among them. The channel's gap, which the barrier for electrons subtracts, is unchecked, as are the density, the permittivity and the bonds.", "properties": {}}, "caveats": ["The potential feels no long-range field, and it sets where the ions near the interface end up, and so the interface's dipole. Melting eight pairs again in r²SCAN moved their mean barriers by up to 0.7 eV, and the standard errors leave that out.", "A stack has a gap if r²SCAN gives it over 0.3 eV at its one k-point. The others are averaged in, and the mean is unsound if they are the majority.", "By our own rule, a cell is partly crystallised if its cations' strongest Bragg peak is over half a perfect crystal's. Glassy ones have 0.15 to 0.4 of it, and some lie between.", "The hybrid's gaps of these glasses can miss those of real films by about 2 eV either way. Silica's is 9.9 eV against a measured 8.9 (Afanas'ev and Stesmans, 2000)."], "against_photoemission": "This very pair wasn't compared. In the check's Al₂O₃ on Ge, the insulator's conduction edge over the channel's valence edge is 0.58 eV above one group's measured value, and the barrier for holes is 0.48 eV above what follows from that group's gap of the insulator. This design may miss by another amount.", "this_stack": {"electron_barrier_ev": 2.69, "hole_barrier_ev": 3.693, "r2scan_gap_at_one_k_point_ev": 0.563}, "mean_of_all_stacks": {"electron_barrier_ev": 2.637, "hole_barrier_ev": 3.746, "percent_with_a_gap": 90.0}, "partly_crystallised": false, "strongest_bragg_peak_of_the_cations": 0.261, "mean_atom_of_the_channel_faces": {"bonds_to_insulator_anions": 1.938, "bonds_to_insulator_cations": 0.062, "bonds_along_the_face": 0.0, "share_with_under_four_bonds": 0.062}, "largest_force_left_ev_angstrom": 0.054, "quench_ps": 14.1, "structure_from_learned_potential": {"lattice_angstrom": [[11.361, 0.0, 0.0], [0.0, 11.361, 0.0], [0.0, 0.0, 32.918]], "sites_fractional": [["Ge", 0.0359, 0.0311, 0.4278], ["Ge", 0.2587, 0.2249, 0.4376], ["Ge", 0.9734, 0.4759, 0.4315], ["Ge", 0.2572, 0.7507, 0.4424], ["Ge", 0.4704, 0.9692, 0.43], ["Ge", 0.7799, 0.2586, 0.4253], ["Ge", 0.5358, 0.5122, 0.4372], ["Ge", 0.7376, 0.7303, 0.4349], ["Ge", 0.1377, 0.3736, 0.3943], ["Ge", 0.3762, 0.1187, 0.3867], ["Ge", 0.1366, 0.8679, 0.3911], ["Ge", 0.3802, 0.6235, 0.3949], ["Ge", 0.6321, 0.3758, 0.3885], ["Ge", 0.8935, 0.1289, 0.3828], ["Ge", 0.6273, 0.8704, 0.3902], ["Ge", 0.8728, 0.6224, 0.3883], ["Ge", 0.0135, 0.2607, 0.3444], ["Ge", 0.2479, 0.9974, 0.3448], ["Ge", 0.0012, 0.7523, 0.3475], ["Ge", 0.2556, 0.5021, 0.3489], ["Ge", 0.5023, 0.2511, 0.3467], ["Ge", 0.7525, 0.0003, 0.3469], ["Ge", 0.5002, 0.7473, 0.3472], ["Ge", 0.7499, 0.5009, 0.3444], ["Ge", 0.125, 0.125, 0.302], ["Ge", 0.375, 0.375, 0.302], ["Ge", 0.125, 0.625, 0.302], ["Ge", 0.375, 0.875, 0.302], ["Ge", 0.625, 0.125, 0.302], ["Ge", 0.875, 0.375, 0.302], ["Ge", 0.625, 0.625, 0.302], ["Ge", 0.875, 0.875, 0.302], ["Ge", 0.0, 0.0, 0.2588], ["Ge", 0.25, 0.25, 0.2588], ["Ge", 0.0, 0.5, 0.2588], ["Ge", 0.25, 0.75, 0.2588], ["Ge", 0.5, 0.0, 0.2588], ["Ge", 0.75, 0.25, 0.2588], ["Ge", 0.5, 0.5, 0.2588], ["Ge", 0.75, 0.75, 0.2588], ["Ge", 0.125, 0.375, 0.2157], ["Ge", 0.375, 0.125, 0.2157], ["Ge", 0.125, 0.875, 0.2157], ["Ge", 0.375, 0.625, 0.2157], ["Ge", 0.625, 0.375, 0.2157], ["Ge", 0.875, 0.125, 0.2157], ["Ge", 0.625, 0.875, 0.2157], ["Ge", 0.875, 0.625, 0.2157], ["Ge", 0.0, 0.25, 0.1726], ["Ge", 0.25, 0.0, 0.1726], ["Ge", 0.0, 0.75, 0.1726], ["Ge", 0.25, 0.5, 0.1726], ["Ge", 0.5, 0.25, 0.1726], ["Ge", 0.75, 0.0, 0.1726], ["Ge", 0.5, 0.75, 0.1726], ["Ge", 0.75, 0.5, 0.1726], ["Ge", 0.125, 0.125, 0.1294], ["Ge", 0.375, 0.375, 0.1294], ["Ge", 0.125, 0.625, 0.1294], ["Ge", 0.375, 0.875, 0.1294], ["Ge", 0.625, 0.125, 0.1294], ["Ge", 0.875, 0.375, 0.1294], ["Ge", 0.625, 0.625, 0.1294], ["Ge", 0.875, 0.875, 0.1294], ["Ge", 0.0064, 0.9963, 0.0877], ["Ge", 0.2504, 0.2564, 0.0858], ["Ge", 0.0037, 0.4989, 0.0871], ["Ge", 0.2523, 0.7513, 0.084], ["Ge", 0.4987, 0.005, 0.0834], ["Ge", 0.7516, 0.2464, 0.082], ["Ge", 0.5092, 0.4899, 0.0861], ["Ge", 0.7469, 0.7545, 0.0892], ["Ge", 0.1457, 0.4015, 0.0421], ["Ge", 0.3758, 0.1409, 0.0404], ["Ge", 0.1192, 0.8749, 0.0404], ["Ge", 0.3997, 0.6315, 0.0468], ["Ge", 0.6237, 0.3686, 0.0359], ["Ge", 0.8957, 0.1224, 0.0425], ["Ge", 0.6344, 0.8778, 0.0432], ["Ge", 0.8707, 0.6253, 0.051], ["Ge", 0.041, 0.2507, 0.0033], ["Ge", 0.2362, 0.0215, 0.0012], ["Ge", 0.9777, 0.742, 0.0023], ["Ge", 0.2867, 0.5318, 0.996], ["Ge", 0.4596, 0.2861, 0.9888], ["Ge", 0.794, 0.9661, 0.0033], ["Ge", 0.5497, 0.7215, 0.0018], ["Ge", 0.7544, 0.5139, 0.0033], ["O", 0.4101, 0.3209, 0.7572], ["Al", 0.0518, 0.4846, 0.6044], ["O", 0.3683, 0.8636, 0.4474], ["O", 0.2265, 0.5058, 0.6083], ["Al", 0.9199, 0.2679, 0.8657], ["Al", 0.6568, 0.6383, 0.797], ["O", 0.0206, 0.6483, 0.9638], ["O", 0.3572, 0.5744, 0.6822], ["Al", 0.6106, 0.9101, 0.8726], ["O", 0.9097, 0.3977, 0.6078], ["O", 0.0228, 0.5989, 0.5643], ["O", 0.509, 0.8025, 0.8699], ["O", 0.1592, 0.9903, 0.8577], ["O", 0.5443, 0.2447, 0.8597], ["Al", 0.1048, 0.858, 0.6565], ["O", 0.2147, 0.4822, 0.5226], ["O", 0.8597, 0.8348, 0.9753], ["Al", 0.5712, 0.3216, 0.7543], ["O", 0.6218, 0.3951, 0.7974], ["O", 0.7373, 0.3019, 0.6595], ["O", 0.0404, 0.1821, 0.8902], ["O", 0.6372, 0.1364, 0.6071], ["Al", 0.249, 0.401, 0.5658], ["Al", 0.4337, 0.0051, 0.8139], ["Al", 0.2386, 0.6275, 0.7157], ["O", 0.9457, 0.4598, 0.7763], ["Al", 0.7509, 0.1395, 0.7309], ["O", 0.7244, 0.1593, 0.4596], ["Al", 0.37, 0.2554, 0.6505], ["O", 0.7878, 0.5518, 0.8233], ["O", 0.0409, 0.1064, 0.6013], ["Al", 0.0949, 0.1285, 0.8403], ["O", 0.3001, 0.9342, 0.9646], ["Sc", 0.1252, 0.6806, 0.9101], ["Sc", 0.4976, 0.0476, 0.7203], ["O", 0.4776, 0.2074, 0.9445], ["Al", 0.0877, 0.5562, 0.5181], ["O", 0.5961, 0.6882, 0.6933], ["O", 0.8008, 0.7936, 0.4776], ["O", 0.6562, 0.6216, 0.9822], ["O", 0.2012, 0.7514, 0.6766], ["O", 0.4768, 0.5606, 0.6031], ["O", 0.0366, 0.9215, 0.6994], ["Al", 0.8574, 0.3236, 0.6967], ["Sc", 0.7433, 0.8663, 0.5711], ["Al", 0.23, 0.7584, 0.8062], ["O", 0.8733, 0.3655, 0.4495], ["O", 0.8435, 0.2053, 0.5619], ["O", 0.8989, 0.4114, 0.8901], ["O", 0.6016, 0.1698, 0.748], ["O", 0.2653, 0.6534, 0.9609], ["O", 0.7658, 0.0626, 0.9644], ["O", 0.6603, 0.425, 0.881], ["Al", 0.6931, 0.2291, 0.5667], ["O", 0.3953, 0.0438, 0.866], ["O", 0.1815, 0.4377, 0.8206], ["Al", 0.545, 0.4335, 0.8435], ["O", 0.747, 0.7733, 0.7978], ["O", 0.3016, 0.3483, 0.686], ["O", 0.1155, 0.7398, 0.8402], ["Sc", 0.5855, 0.6948, 0.6311], ["Al", 0.8502, 0.9277, 0.498], ["O", 0.4597, 0.1481, 0.6733], ["O", 0.9525, 0.9966, 0.4694], ["O", 0.1649, 0.3, 0.7528], ["O", 0.0994, 0.5175, 0.9081], ["O", 0.8921, 0.159, 0.7044], ["O", 0.8051, 0.6459, 0.9046], ["Al", 0.3443, 0.5962, 0.6288], ["Al", 0.7456, 0.0536, 0.9136], ["O", 0.4153, 0.8738, 0.703], ["O", 0.8561, 0.4571, 0.9699], ["Al", 0.0308, 0.0886, 0.7103], ["O", 0.5952, 0.04, 0.9018], ["O", 0.6785, 0.5446, 0.6434], ["O", 0.5592, 0.4364, 0.715], ["O", 0.0207, 0.2616, 0.8227], ["Al", 0.7618, 0.4247, 0.6253], ["Al", 0.5274, 0.785, 0.7273], ["O", 0.3256, 0.65, 0.8243], ["O", 0.3259, 0.5385, 0.7533], ["O", 0.5553, 0.5898, 0.8349], ["Al", 0.8452, 0.784, 0.9196], ["O", 0.3935, 0.748, 0.6272], ["Al", 0.6934, 0.2768, 0.8654], ["Al", 0.3278, 0.8431, 0.6611], ["Al", 0.3115, 0.509, 0.8049], ["Al", 0.4583, 0.3113, 0.5085], ["O", 0.585, 0.2168, 0.5258], ["O", 0.7969, 0.7146, 0.5919], ["O", 0.2422, 0.2032, 0.8232], ["O", 0.3679, 0.4103, 0.9751], ["O", 0.7932, 0.1829, 0.8909], ["O", 0.967, 0.6783, 0.7235], ["O", 0.3377, 0.2525, 0.4819], ["Al", 0.7869, 0.5188, 0.877], ["O", 0.3829, 0.0816, 0.7703], ["O", 0.5114, 0.431, 0.4809], ["O", 0.7953, 0.0219, 0.7661], ["Al", 0.175, 0.1095, 0.632], ["Al", 0.0493, 0.8054, 0.7377], ["Sc", 0.0189, 0.879, 0.8518], ["O", 0.1328, 0.5159, 0.7081], ["O", 0.3905, 0.4177, 0.8397], ["Al", 0.6035, 0.2147, 0.6534], ["Al", 0.3407, 0.791, 0.9482], ["O", 0.2741, 0.8023, 0.9006], ["O", 0.9151, 0.9013, 0.546], ["O", 0.7163, 0.9852, 0.5203], ["Al", 0.959, 0.9741, 0.59], ["O", 0.2766, 0.207, 0.6133], ["O", 0.6364, 0.6238, 0.4542], ["Al", 0.2975, 0.2199, 0.7727], ["O", 0.1882, 0.7429, 0.7545], ["Al", 0.1502, 0.3476, 0.7012], ["O", 0.9549, 0.0382, 0.8342], ["Al", 0.9676, 0.2589, 0.5853], ["Al", 0.9761, 0.4649, 0.9348], ["Al", 0.6908, 0.9122, 0.7824], ["O", 0.7727, 0.3066, 0.7437], ["O", 0.6061, 0.9132, 0.7388], ["O", 0.0984, 0.3471, 0.5773], ["O", 0.338, 0.8736, 0.818], ["O", 0.0424, 0.3267, 0.9551], ["Al", 0.7902, 0.4063, 0.789], ["O", 0.6217, 0.8746, 0.6185], ["Al", 0.4639, 0.7167, 0.8298], ["Al", 0.94, 0.004, 0.7836], ["O", 0.8027, 0.2996, 0.8286], ["Al", 0.6332, 0.0947, 0.495], ["O", 0.6725, 0.0815, 0.6826], ["O", 0.4995, 0.3284, 0.6355], ["O", 0.9983, 0.5969, 0.64], ["Al", 0.6882, 0.0092, 0.6351], ["O", 0.0588, 0.0715, 0.7614], ["O", 0.5903, 0.9679, 0.8201], ["O", 0.1481, 0.1435, 0.975], ["Al", 0.982, 0.54, 0.6917], ["O", 0.7282, 0.5782, 0.7529], ["O", 0.7605, 0.901, 0.8945], ["O", 0.1363, 0.1625, 0.681], ["O", 0.974, 0.8475, 0.7825], ["O", 0.0052, 0.3656, 0.6832], ["Al", 0.483, 0.1479, 0.8957], ["O", 0.2227, 0.9561, 0.6424], ["O", 0.1411, 0.1285, 0.4506], ["O", 0.8315, 0.4861, 0.6924], ["Al", 0.947, 0.6959, 0.6003], ["Al", 0.2925, 0.9247, 0.8697], ["O", 0.5224, 0.7252, 0.7774], ["O", 0.4887, 0.7777, 0.9579], ["Al", 0.5166, 0.417, 0.5924], ["Sc", 0.8844, 0.6457, 0.7777], ["O", 0.2615, 0.2789, 0.9022], ["O", 0.4049, 0.3647, 0.5573], ["O", 0.0196, 0.8368, 0.6135], ["Al", 0.2629, 0.333, 0.8536], ["O", 0.5071, 0.0365, 0.475], ["Al", 0.6785, 0.5447, 0.7003], ["O", 0.0064, 0.5566, 0.4753], ["O", 0.8233, 0.9771, 0.6137], ["Al", 0.1381, 0.2312, 0.9266], ["Al", 0.0692, 0.3714, 0.7903], ["O", 0.6668, 0.3788, 0.5826], ["Al", 0.3981, 0.4469, 0.7157], ["O", 0.9904, 0.8122, 0.905]]}, "structure_after_r2scan": {"lattice_angstrom": [[11.361, 0.0, 0.0], [0.0, 11.361, 0.0], [0.0, 0.0, 32.918]], "sites_fractional": [["Ge", 0.0251, 0.0234, 0.4278], ["Ge", 0.2461, 0.2193, 0.4364], ["Ge", 0.9724, 0.4808, 0.4297], ["Ge", 0.2609, 0.7578, 0.4482], ["Ge", 0.4687, 0.9727, 0.4262], ["Ge", 0.7806, 0.2605, 0.428], ["Ge", 0.5231, 0.5057, 0.4368], ["Ge", 0.728, 0.7234, 0.434], ["Ge", 0.1339, 0.3728, 0.3938], ["Ge", 0.3676, 0.1182, 0.3848], ["Ge", 0.135, 0.8616, 0.3911], ["Ge", 0.3706, 0.6261, 0.3938], ["Ge", 0.6272, 0.3707, 0.3886], ["Ge", 0.8861, 0.1271, 0.3826], ["Ge", 0.6247, 0.8675, 0.3892], ["Ge", 0.8681, 0.6227, 0.3872], ["Ge", 0.0101, 0.2578, 0.345], ["Ge", 0.2418, 0.9932, 0.3446], ["Ge", 0.9993, 0.7508, 0.3467], ["Ge", 0.2531, 0.5003, 0.348], ["Ge", 0.4985, 0.2479, 0.3459], ["Ge", 0.7492, 0.9977, 0.3461], ["Ge", 0.4967, 0.744, 0.3471], ["Ge", 0.7462, 0.4976, 0.3448], ["Ge", 0.125, 0.125, 0.302], ["Ge", 0.375, 0.375, 0.302], ["Ge", 0.125, 0.625, 0.302], ["Ge", 0.375, 0.875, 0.302], ["Ge", 0.625, 0.125, 0.302], ["Ge", 0.875, 0.375, 0.302], ["Ge", 0.625, 0.625, 0.302], ["Ge", 0.875, 0.875, 0.302], ["Ge", 0.0, 0.0, 0.2588], ["Ge", 0.25, 0.25, 0.2588], ["Ge", 0.0, 0.5, 0.2588], ["Ge", 0.25, 0.75, 0.2588], ["Ge", 0.5, 0.0, 0.2588], ["Ge", 0.75, 0.25, 0.2588], ["Ge", 0.5, 0.5, 0.2588], ["Ge", 0.75, 0.75, 0.2588], ["Ge", 0.125, 0.375, 0.2157], ["Ge", 0.375, 0.125, 0.2157], ["Ge", 0.125, 0.875, 0.2157], ["Ge", 0.375, 0.625, 0.2157], ["Ge", 0.625, 0.375, 0.2157], ["Ge", 0.875, 0.125, 0.2157], ["Ge", 0.625, 0.875, 0.2157], ["Ge", 0.875, 0.625, 0.2157], ["Ge", 0.0, 0.25, 0.1726], ["Ge", 0.25, 0.0, 0.1726], ["Ge", 0.0, 0.75, 0.1726], ["Ge", 0.25, 0.5, 0.1726], ["Ge", 0.5, 0.25, 0.1726], ["Ge", 0.75, 0.0, 0.1726], ["Ge", 0.5, 0.75, 0.1726], ["Ge", 0.75, 0.5, 0.1726], ["Ge", 0.125, 0.125, 0.1294], ["Ge", 0.375, 0.375, 0.1294], ["Ge", 0.125, 0.625, 0.1294], ["Ge", 0.375, 0.875, 0.1294], ["Ge", 0.625, 0.125, 0.1294], ["Ge", 0.875, 0.375, 0.1294], ["Ge", 0.625, 0.625, 0.1294], ["Ge", 0.875, 0.875, 0.1294], ["Ge", 0.9998, 0.0025, 0.0886], ["Ge", 0.2473, 0.2579, 0.0853], ["Ge", 0.0013, 0.5005, 0.0865], ["Ge", 0.2475, 0.754, 0.0849], ["Ge", 0.4949, 0.0067, 0.0843], ["Ge", 0.7468, 0.2485, 0.0823], ["Ge", 0.5052, 0.4918, 0.0857], ["Ge", 0.7449, 0.7547, 0.0897], ["Ge", 0.1381, 0.398, 0.0395], ["Ge", 0.3669, 0.1353, 0.0398], ["Ge", 0.1102, 0.8795, 0.0429], ["Ge", 0.3877, 0.6298, 0.0466], ["Ge", 0.6166, 0.3672, 0.035], ["Ge", 0.8833, 0.1189, 0.0416], ["Ge", 0.6233, 0.8738, 0.0447], ["Ge", 0.8663, 0.6267, 0.05], ["Ge", 0.0313, 0.2414, 0.0036], ["Ge", 0.2265, 0.0142, 0.001], ["Ge", 0.9662, 0.7578, 0.004], ["Ge", 0.2826, 0.525, 0.9945], ["Ge", 0.4501, 0.2775, 0.989], ["Ge", 0.7744, 0.9646, 0.0034], ["Ge", 0.5346, 0.7231, 0.0017], ["Ge", 0.7429, 0.5183, 0.0039], ["O", 0.3763, 0.3086, 0.7554], ["Al", 0.022, 0.4732, 0.6037], ["O", 0.3753, 0.8669, 0.4485], ["O", 0.1948, 0.4935, 0.6079], ["Al", 0.8845, 0.2487, 0.8634], ["Al", 0.6212, 0.6241, 0.7963], ["O", 0.039, 0.6828, 0.9676], ["O", 0.3224, 0.5638, 0.6819], ["Al", 0.5752, 0.8973, 0.8727], ["O", 0.8797, 0.3871, 0.608], ["O", 0.9964, 0.5885, 0.5637], ["O", 0.4749, 0.7881, 0.8701], ["O", 0.1231, 0.9784, 0.8553], ["O", 0.5092, 0.2357, 0.8593], ["Al", 0.071, 0.8483, 0.6568], ["O", 0.1885, 0.4691, 0.5225], ["O", 0.8398, 0.8346, 0.9752], ["Al", 0.5374, 0.3108, 0.7529], ["O", 0.5868, 0.3845, 0.7962], ["O", 0.7037, 0.2898, 0.6593], ["O", 0.0109, 0.1706, 0.8878], ["O", 0.6045, 0.1265, 0.6065], ["Al", 0.2206, 0.3874, 0.5656], ["Al", 0.3996, 0.9942, 0.8131], ["Al", 0.2036, 0.616, 0.7152], ["O", 0.9103, 0.4477, 0.7758], ["Al", 0.7158, 0.1258, 0.73], ["O", 0.7358, 0.1714, 0.4668], ["Al", 0.337, 0.2453, 0.65], ["O", 0.7525, 0.5374, 0.8224], ["O", 0.0078, 0.0971, 0.6019], ["Al", 0.0604, 0.1153, 0.8369], ["O", 0.2822, 0.9251, 0.9634], ["Sc", 0.0969, 0.6767, 0.9094], ["Sc", 0.4637, 0.0349, 0.7192], ["O", 0.456, 0.1979, 0.9443], ["Al", 0.0644, 0.5468, 0.5184], ["O", 0.5597, 0.6784, 0.6926], ["O", 0.7868, 0.784, 0.4776], ["O", 0.6456, 0.6269, 0.9828], ["O", 0.1666, 0.7411, 0.6767], ["O", 0.4422, 0.5504, 0.6028], ["O", 0.0019, 0.9105, 0.6997], ["Al", 0.8228, 0.311, 0.6967], ["Sc", 0.7147, 0.8542, 0.5686], ["Al", 0.1966, 0.7477, 0.8056], ["O", 0.8756, 0.37, 0.4485], ["O", 0.8134, 0.1952, 0.5619], ["O", 0.8655, 0.3939, 0.888], ["O", 0.5673, 0.1588, 0.7464], ["O", 0.2672, 0.6354, 0.9566], ["O", 0.727, 0.0554, 0.9653], ["O", 0.628, 0.4129, 0.8803], ["Al", 0.6648, 0.2227, 0.568], ["O", 0.3597, 0.0346, 0.865], ["O", 0.146, 0.4242, 0.8207], ["Al", 0.5107, 0.4191, 0.8429], ["O", 0.7116, 0.76, 0.7979], ["O", 0.2667, 0.3381, 0.685], ["O", 0.0838, 0.7307, 0.8401], ["Sc", 0.5477, 0.6856, 0.6304], ["Al", 0.8332, 0.9201, 0.4972], ["O", 0.426, 0.137, 0.6726], ["O", 0.9391, 0.9848, 0.4684], ["O", 0.1314, 0.2889, 0.7521], ["O", 0.0629, 0.5135, 0.9103], ["O", 0.858, 0.1465, 0.7049], ["O", 0.7743, 0.6343, 0.9039], ["Al", 0.3102, 0.5854, 0.6286], ["Al", 0.708, 0.0418, 0.9144], ["O", 0.3807, 0.8624, 0.7026], ["O", 0.8439, 0.4657, 0.9692], ["Al", 0.9977, 0.0775, 0.7107], ["O", 0.5593, 0.0292, 0.9006], ["O", 0.6432, 0.5367, 0.6425], ["O", 0.5241, 0.4269, 0.7142], ["O", 0.9835, 0.2473, 0.8201], ["Al", 0.7328, 0.4174, 0.6271], ["Al", 0.4915, 0.7732, 0.7271], ["O", 0.2908, 0.6383, 0.8241], ["O", 0.289, 0.5259, 0.753], ["O", 0.5204, 0.5761, 0.8344], ["Al", 0.8115, 0.7731, 0.9198], ["O", 0.3585, 0.7372, 0.627], ["Al", 0.659, 0.2637, 0.8658], ["Al", 0.2929, 0.8325, 0.6608], ["Al", 0.2753, 0.4976, 0.8046], ["Al", 0.4386, 0.3056, 0.5083], ["O", 0.5641, 0.2121, 0.5257], ["O", 0.7711, 0.705, 0.5887], ["O", 0.2072, 0.1909, 0.8214], ["O", 0.3662, 0.405, 0.9751], ["O", 0.7591, 0.1697, 0.8912], ["O", 0.9308, 0.6656, 0.7229], ["O", 0.3191, 0.2472, 0.4815], ["Al", 0.7543, 0.507, 0.8764], ["O", 0.3498, 0.0706, 0.7694], ["O", 0.4948, 0.4251, 0.4805], ["O", 0.7583, 0.0095, 0.7659], ["Al", 0.1419, 0.0995, 0.6321], ["Al", 0.0134, 0.7925, 0.7373], ["Sc", 0.982, 0.8667, 0.8504], ["O", 0.0976, 0.505, 0.7074], ["O", 0.3559, 0.4048, 0.8383], ["Al", 0.5702, 0.2029, 0.653], ["Al", 0.3248, 0.7813, 0.9458], ["O", 0.2443, 0.7966, 0.9005], ["O", 0.8906, 0.8938, 0.5458], ["O", 0.6953, 0.9764, 0.5167], ["Al", 0.9275, 0.9646, 0.5904], ["O", 0.243, 0.1974, 0.6129], ["O", 0.6258, 0.6161, 0.4517], ["Al", 0.2641, 0.2087, 0.7712], ["O", 0.152, 0.7298, 0.7544], ["Al", 0.1159, 0.3375, 0.7008], ["O", 0.9166, 0.0269, 0.8337], ["Al", 0.9371, 0.2493, 0.5851], ["Al", 0.9473, 0.4379, 0.9314], ["Al", 0.6551, 0.8987, 0.7823], ["O", 0.7377, 0.2956, 0.7432], ["O", 0.571, 0.9005, 0.7387], ["O", 0.0676, 0.336, 0.5763], ["O", 0.3036, 0.8634, 0.8172], ["O", 0.0144, 0.3061, 0.9537], ["Al", 0.755, 0.3912, 0.7888], ["O", 0.59, 0.8625, 0.6156], ["Al", 0.4299, 0.7032, 0.8297], ["Al", 0.903, 0.9925, 0.783], ["O", 0.7653, 0.2824, 0.8277], ["Al", 0.6274, 0.0993, 0.4939], ["O", 0.6385, 0.0669, 0.6814], ["O", 0.4667, 0.3179, 0.6354], ["O", 0.9667, 0.5856, 0.6391], ["Al", 0.6541, 0.997, 0.6331], ["O", 0.0245, 0.0597, 0.762], ["O", 0.5546, 0.9543, 0.82], ["O", 0.1323, 0.1326, 0.9745], ["Al", 0.9473, 0.5278, 0.6906], ["O", 0.6929, 0.5686, 0.7514], ["O", 0.7237, 0.8887, 0.8959], ["O", 0.1026, 0.1513, 0.6811], ["O", 0.9382, 0.8361, 0.782], ["O", 0.9698, 0.3536, 0.6842], ["Al", 0.4474, 0.1384, 0.8953], ["O", 0.1889, 0.9462, 0.6425], ["O", 0.13, 0.1214, 0.4494], ["O", 0.7955, 0.4743, 0.6898], ["Al", 0.9189, 0.6855, 0.5993], ["Al", 0.2566, 0.9161, 0.8684], ["O", 0.4873, 0.7122, 0.7771], ["O", 0.4737, 0.7796, 0.9578], ["Al", 0.4878, 0.4081, 0.593], ["Sc", 0.8473, 0.6323, 0.7766], ["O", 0.2344, 0.2615, 0.9009], ["O", 0.3789, 0.3549, 0.5569], ["O", 0.9867, 0.8266, 0.6138], ["Al", 0.2308, 0.3181, 0.8525], ["O", 0.5069, 0.0618, 0.466], ["Al", 0.6419, 0.5358, 0.6991], ["O", 0.0023, 0.5675, 0.4724], ["O", 0.7899, 0.9656, 0.6125], ["Al", 0.1104, 0.2114, 0.9249], ["Al", 0.0343, 0.3594, 0.7894], ["O", 0.6378, 0.371, 0.5839], ["Al", 0.363, 0.4358, 0.7153], ["O", 0.9544, 0.7996, 0.9032]]}, "definitions": "The barrier for holes is the channel's valence edge less the insulator's, and that for electrons is the insulator's conduction edge less the channel's. By our own rule, the glass's valence edge passes over one filled level for every 20 anions, which in oxides usually puts it 0.2 to 0.7 eV under the highest, and with nitrogen can put it further. Its conduction edge passes over up to as many empty levels that are spread over fewer than ten atoms.", "run_times": ["r²SCAN and HSE06 on the channel's crystal in our DFT code (8 atoms): 44 s on 16 vCPUs (Intel Xeon).", "melt, quench and vibrations of the glass with PET-MAD, 6 runs (125 atoms): 1,288 to 2,532 s each on 4 vCPUs (AMD EPYC, Intel Xeon).", "r²SCAN relaxation of the glass in our DFT code, 6 runs (125 atoms): 91 to 264 s each on 16 vCPUs (AMD EPYC).", "levels of the glass in our DFT code, once with HSE06 and twice with dielectric-dependent PBE0, 6 runs (125 atoms): 146 to 462 s each on 16 vCPUs (AMD EPYC, Intel Xeon).", "melt and quench of the insulator on the channel with PET-MAD, 10 runs (254 atoms): 1,307 to 1,928 s each on 16 vCPUs (AMD EPYC).", "r²SCAN relaxation of the stack in our DFT code, 10 runs (254 atoms): 185 to 404 s each on 16 vCPUs (AMD EPYC, Intel Xeon)."]}